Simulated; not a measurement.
{"formula": "AgBSe2", "space_group": "I-42d", "property": "effective masses", "method": {"name": "r²SCAN without spin–orbit coupling or phonons, as the bare bands' conductivity masses, averaged over each edge's carriers at 300 K", "program": "The DFT code and BoltzTraP2 26.3.1", "known_error": "In our tests against HSE06 with spin–orbit coupling, r²SCAN's mean masses were 8% off for the electrons of 12 semiconductors and 13% off for the holes of nine, which were mostly too light."}, "notes": ["A carrier's mass is the harmonic mean over directions.", "The distance to the next band is the least at one k-point, among the states within 0.1 eV of the edge.", "The remaining notes are on the crystal's structure and ground state.", "r²SCAN puts Cu's and Ag's filled d levels too high, so such a compound's gap is typically 0.6 to 1.1 eV too narrow, and can close."], "values": {"electron_mass_mₑ": 0.29, "electron_masses_by_direction_mₑ": {"in the ab plane": 0.31, "along c": 0.25}, "electron_density_of_states_mass_mₑ": 0.38, "effective_density_of_conduction_states_at_300_K_per_cm3": 5.9e+18, "conduction_bottom_at": "Γ", "distance_to_the_next_conduction_band_eV": 0.0, "hole_mass_mₑ": 0.74, "hole_masses_by_direction_mₑ": {"in the ab plane": 0.69, "along c": 0.9}, "hole_density_of_states_mass_mₑ": 1.9, "effective_density_of_valence_states_at_300_K_per_cm3": 6.7e+19, "valence_top_at": "Γ", "distance_to_the_next_valence_band_eV": 0.27}, "structure": {"cell": {"a": 5.79, "c": 9.119}, "sites": [["Ag", "4a", 0, 0, 0], ["B", "4b", 0, 0, 0.5], ["Se", "8d", 0.3302, 0.25, 0.125]], "relaxed_in": "r²SCAN", "starting_structure": "a calculated one from the Alexandria database"}, "ground_state": {"method": "r²SCAN", "program": "dft", "energy_above_hull_meV_per_atom": 54, "magnetic_order": "none"}, "run_times": {"this_property": ["r²SCAN single point with band energies, 2 runs (8 atoms, 75 k-points): 9 s (bands at 40 k-points) and 18 s (bands at 187 k-points) on 4 vCPUs (AMD EPYC).", "r²SCAN single point with band energies, 4 runs (8 atoms, 75 k-points): from 9 s (bands at 216 k-points) to 12 s (bands at 257 k-points) on 16 vCPUs (AMD EPYC), summing to 41 s.", "BoltzTraP2, band interpolation and Boltzmann transport (8 atoms, 4 bands, 672 irreducible k-points): 15 s on 4 vCPUs (AMD EPYC).", "Together these used 14 vCPU-minutes."]}}